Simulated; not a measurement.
{"formula": "LiRaVF6", "space_group": "C2", "property": "magnetic ground state among collinear orders", "method": {"name": "r²SCAN+U (U = 1 eV on V)", "program": "dft", "known_error": "On oxides and halides with a U in our tests, it told rightly whether a magnet has a net moment or is an antiferromagnet in 158 of 184, missed measured ordered moments by 0.3 μB on average, and gave an order to 10 of 11 that really have none."}, "notes": ["The moments are spins alone, and a site's is that within a sphere whose radius is about 0.4 of its atom's shortest bond.", "The values with spin–orbit coupling rest on a further run, with no atom moved and the spins started along c. All the others leave it out.", "The crystal's structure is within 0.1 Å of space group P312.", "Nearly all the compounds of Ra from which the hull is built are copies of like elements' compounds, so a missing competing phase is likelier than usual.", "In our tests on five chlorides and bromides, the gap in r²SCAN with a U was up to 1.5 eV too narrow. We have tested no fluoride, whose gap may be several eV too narrow.", "With a U, an order of the d orbitals can distort a crystal far more than it really does."], "caution": "Some of these results are doubtful; see the notes after them.", "structure": {"cell": {"a": 5.321, "b": 9.126, "c": 5.724, "beta": 90.62}, "sites": [["Li", "2a", 0, 0, 0], ["Ra", "2b", 0, 0.3313, 0.5], ["V", "2a", 0, 0.6647, 0], ["F", "4c", 0.1115, 0.8271, 0.1963], ["F", "4c", 0.1854, 0.5311, 0.1979], ["F", "4c", 0.201, 0.1443, 0.1954]], "relaxed_in": "r²SCAN+U (U = 1 eV on V)", "starting_structure": "a guess, made by putting other elements into another crystal's structure, with its cell estimated from like compounds, by learned potentials and a fit to DFT's volumes"}, "values": {"magnetic_order": "ferromagnetic", "kind_of_order_is_decided_in_this_method": false, "net_moment_μB_per_formula_unit": 2.0, "magnetisation_T": 0.17, "site_moments_μB": {"V": 1.53}, "with_spin_orbit": {"sizes_of_spin_moments_μB": {"V": 1.53}, "net_spin_moment_μB_per_formula_unit": 2.0}, "without_it_on_the_same_k_points": {"sizes_of_spin_moments_μB": {"V": 1.53}, "net_spin_moment_μB_per_formula_unit": 2.0}}, "ground_state": {"method": "r²SCAN+U", "program": "dft", "energy_above_hull_meV_per_atom": 33}, "notes_on_the_results": {"notes": ["The lowest orders that were compared lie within 1 meV per magnetic atom of each other, so in this method the crystal would order only below about 10 K, if at all, unless other pairs of spins couple more strongly.", "The crystal's relaxation began in space group P312 with 9 atoms in the primitive cell, and didn't keep that symmetry.", "The magnetic order is undecided, since the lowest states are too close to rank with confidence. One of them has opposed spins and no net moment, and the values are for another.", "This is the lowest state found from seven collinear starts. With the full k-points, and relaxed only where that promised a gain, the best other state, in which the share of V–V pairs that are opposed is half at 5.28 Å and all at 5.72 Å, lies 0.1 meV per V higher.", "The electrons with a U may settle in several states, and this is the lowest that a search found in this cell. The orbitals with a U have less symmetry than the starting structure, and the atoms were free to follow. A run that starts from free atoms' orbitals, with high parallel spins, ends instead in a metal. Before DFT's relaxation, which may have begun from a structure that a learned potential had relaxed, that lies 50 meV per atom above the lowest state that a search of the orbitals finds."]}}